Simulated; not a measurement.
{"formula": "KDy(SeO4)2", "space_group": "P-3", "property": "refractive index and optical absorption", "method": {"name": "r²SCAN by independent particles, moved to HSE06's gap, without excitons, local fields, phonons or spin–orbit coupling", "program": "our DFT code", "known_error": "We have no test with 4f electrons held in the core, and in our tests on 54 other crystals with direct gaps over 1.2 eV, it missed the refractive index measured below the gap by 3% on average."}, "notes": ["The 4f electrons of Dy are held in the core, so every transition from or to them is missing, and the real crystal can absorb light below these onsets.", "The onsets share the error of HSE06's gap. In our tests on 19 crystals other than halides to which it gave over 6 eV, HSE06 missed the measured gap, mostly an edge of absorption, by 0.65 eV on average, and was usually too narrow.", "The remaining notes are on the crystal's structure and ground state.", "Dy is calculated as trivalent, with its 4f electrons held in the core, so their moment and levels are left out. Its PAW file is pslibrary's, regenerated with an added f projector that was set by agreement with VASP.", "The gap in r²SCAN is usually too narrow, but the 4f levels that are left out, above all Pr's and Tb's, can really lie inside a wide gap, and make the real one narrower still."], "values": {"refractive_index_at_long_wavelengths": 1.63, "electronic_permittivity": 2.67, "refractive_index_at_589_nm": 1.65, "refractive_index_at_589_nm_by_polarisation": {"across c": 1.64, "along c": 1.67}, "birefringence_at_long_wavelengths": 0.032, "birefringence_at_589_nm": 0.033, "abbe_number": 54, "onset_of_direct_absorption_at_1_per_μm_eV": 6.6, "onset_above_band_gap_eV": 0.55, "onset_of_direct_absorption_at_10_per_μm_eV": 7.09, "direct_absorption_at_589_nm_per_μm": 0, "efficiency_of_an_ideal_solar_cell_0.5_μm_thick_by_direct_absorption_percent": 0.0}, "structure": {"cell": {"a": 5.455, "c": 7.847}, "sites": [["K", "1a", 0, 0, 0], ["Dy", "1b", 0, 0, 0.5], ["Se", "2d", "1/3", "2/3", 0.246], ["O", "2d", "1/3", "2/3", 0.0407], ["O", "6g", 0.0933, 0.3548, 0.3211]], "relaxed_in": "r²SCAN", "starting_structure": "a calculated one from the Alexandria database"}, "ground_state": {"method": "r²SCAN", "program": "our DFT code", "energy_above_hull_meV_per_atom": 34, "magnetic_order_without_4f_moments": "none"}, "notes_on_the_results": {"notes": ["Every transition is moved up by 1.28 eV, which makes the least direct gap 6.09 eV, as in HSE06. The band gap in HSE06 is 6.05 eV, and without phonons nothing is absorbed between the two.", "The transition across r²SCAN's least direct gap, at Γ, is weak: its Kane energy 2|p|²/m is 0.08 eV, as a mean over polarisations (0.12 across c and 0.00 along c). That is summed over the 2 transitions within about 0.03 eV of the lowest. The first transition at that point whose mean Kane energy is 1 eV or more lies 1.02 eV higher.", "Direct absorption that is under 1 per μm, but can still matter in a thick piece, begins at the least direct gap of 6.09 eV.", "The polarisations' onsets lie close together: their spread, from where one reaches 1 per μm to where all do, is 0.01 eV.", "Up to 13 eV, the mean ε₂, smoothed by 0.1 eV, has peaks of 2.9 at 8.8 eV, 4.0 at 10.2 eV and 3.1 at 11.9 eV.", "The remaining notes are on the crystal's structure and ground state.", "The crystal lies 34 meV per atom above another structure of this formula, in space group Pna2_1."]}, "run_times": {"this_property": ["Our DFT code, HSE06 single point with band energies (12 atoms, 24 k-points, bands at 1 k-point): 19 s on 16 vCPUs (AMD EPYC).", "Our DFT code, r²SCAN single point with independent-particle optics (12 atoms, 81 k-points, 97 bands, k·p interpolation between the k-points): 53 s on 4 vCPUs (Intel Xeon).", "Our DFT code, r²SCAN single point with independent-particle optics (12 atoms, 81 k-points, 1 k-point for the optics, 31 empty bands): 18 s on 4 vCPUs (Intel Xeon).", "Together these used 9.8 vCPU-minutes."]}}